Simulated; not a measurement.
{"material": "amorphous La₀.₈Y₀.₂O₁.₀₉N₀.₂₇ on InAs", "family": "amorphous insulators on silicon, germanium and other cubic channels", "design": {"channel": "InAs", "host": "La", "guest": "Y", "share": 0.2, "nitrogen": 0.2}, "what": "one periodic stack of amorphous La₀.₈Y₀.₂O₁.₀₉N₀.₂₇ and InAs(001), with two interfaces", "formula": "In48La48Y12As40N18O75", "method": "A stack is periodic, with two abrupt interfaces on InAs(001), and has no native oxide, interlayer, hydrogen or fixed charge. Both of the channel's faces end in In. The insulator has just enough extra anions to take the electrons of the faces' cut bonds. The insulator was melted and quenched between the faces by the learned potential PET-MAD, with every mass set to 25 u, under restraints that keep the channel whole, its back bonds free of anions, the anions apart and the film unpolarised. Then r²SCAN relaxed it for up to about eight steps at one k-point, with the channel's inner planes held, and lined up the two sides by the potentials at their atoms. The insulator's edges are medians over 6 cells of the glass alone, which PET-MAD quenched and r²SCAN relaxed. They are from PBE0 with 1/ε∞ of exact exchange, in one snapshot of PET-MAD's zero-point and 300 K vibrations. The channel's edges are HSE06's at r²SCAN's lattice, with the valence edge raised as spin–orbit coupling raises r²SCAN's. The code is our DFT code, but for the channel's lattice and spin–orbit shift and the glass's ε∞, which are VASP's.", "check_against_measurements": {"summary": "This method failed its check, against internal photoemission from one group on 12 channels and photoemission from seven groups on silicon. Between channels, a change in the insulator's conduction edge over the channel's valence edge was 0.68 eV off (root mean square), where 0.5 was allowed and predicting no change gives 0.70. A change of insulator was 0.69 eV off for electrons, against 0.64, and 0.87 for holes, against 0.92. Without silica, both were about twice as far off as predicting no change. Against internal photoemission, the conduction edges of insulators other than silica lay 0.5 eV too low on silicon, on average, and 0.5 eV too high on germanium. Barriers for holes were 0.7 eV too high on average, and Al₂O₃'s and HfO₂'s on silicon 0.9 to 2.3 eV too high. Nine of the alloy channels weren't compared, SiGe among them. The channel's gap, which the barrier for electrons subtracts, is unchecked, as are the density, the permittivity and the bonds.", "properties": {}}, "caveats": ["The potential feels no long-range field, and it sets where the ions near the interface end up, and so the interface's dipole. Melting eight pairs again in r²SCAN moved their mean barriers by up to 0.7 eV, and the standard errors leave that out.", "A stack has a gap if r²SCAN gives it over 0.3 eV at its one k-point. The others are averaged in, and the mean is unsound if they are the majority.", "By our own rule, a cell is partly crystallised if its cations' strongest Bragg peak is over half a perfect crystal's. Glassy ones have 0.15 to 0.4 of it, and some lie between.", "The hybrid's gaps of these glasses can miss those of real films by about 2 eV either way. Silica's is 9.9 eV against a measured 8.9 (Afanas'ev and Stesmans, 2000)."], "this_stack": {"electron_barrier_ev": 2.06, "hole_barrier_ev": 0.989, "r2scan_gap_at_one_k_point_ev": 0.117}, "mean_of_all_stacks": {"electron_barrier_ev": 2.286, "hole_barrier_ev": 0.764, "percent_with_a_gap": 70.0}, "partly_crystallised": false, "strongest_bragg_peak_of_the_cations": 0.307, "mean_atom_of_the_channel_faces": {"bonds_to_insulator_anions": 1.812, "bonds_to_insulator_cations": 0.062, "bonds_along_the_face": 0.0, "share_with_under_four_bonds": 0.188}, "largest_force_left_ev_angstrom": 0.565, "quench_ps": 13.8, "structure_from_learned_potential": {"lattice_angstrom": [[12.219, 0.0, 0.0], [0.0, 12.219, 0.0], [0.0, 0.0, 35.546]], "sites_fractional": [["In", 0.0377, 0.0137, 0.4397], ["In", 0.2162, 0.2112, 0.4256], ["In", 0.962, 0.4934, 0.4141], ["In", 0.2908, 0.7635, 0.4406], ["In", 0.5088, 0.9973, 0.4326], ["In", 0.7661, 0.2567, 0.4293], ["In", 0.5144, 0.5138, 0.4397], ["In", 0.6982, 0.7222, 0.4237], ["As", 0.1287, 0.3769, 0.3884], ["As", 0.3788, 0.1219, 0.3892], ["As", 0.1357, 0.8676, 0.3949], ["As", 0.3805, 0.6217, 0.3929], ["As", 0.6182, 0.3735, 0.3918], ["As", 0.8867, 0.1132, 0.3933], ["As", 0.6211, 0.883, 0.3846], ["As", 0.8605, 0.6489, 0.3822], ["In", 0.9977, 0.2455, 0.3443], ["In", 0.2486, 0.996, 0.3448], ["In", 0.0107, 0.7629, 0.343], ["In", 0.2572, 0.5057, 0.344], ["In", 0.5004, 0.2524, 0.3443], ["In", 0.7576, 0.0051, 0.3436], ["In", 0.4951, 0.7462, 0.3435], ["In", 0.7415, 0.494, 0.3435], ["As", 0.125, 0.125, 0.3008], ["As", 0.375, 0.375, 0.3008], ["As", 0.125, 0.625, 0.3008], ["As", 0.375, 0.875, 0.3008], ["As", 0.625, 0.125, 0.3008], ["As", 0.875, 0.375, 0.3008], ["As", 0.625, 0.625, 0.3008], ["As", 0.875, 0.875, 0.3008], ["In", 0.0, 0.0, 0.2578], ["In", 0.25, 0.25, 0.2578], ["In", 0.0, 0.5, 0.2578], ["In", 0.25, 0.75, 0.2578], ["In", 0.5, 0.0, 0.2578], ["In", 0.75, 0.25, 0.2578], ["In", 0.5, 0.5, 0.2578], ["In", 0.75, 0.75, 0.2578], ["As", 0.125, 0.375, 0.2148], ["As", 0.375, 0.125, 0.2148], ["As", 0.125, 0.875, 0.2148], ["As", 0.375, 0.625, 0.2148], ["As", 0.625, 0.375, 0.2148], ["As", 0.875, 0.125, 0.2148], ["As", 0.625, 0.875, 0.2148], ["As", 0.875, 0.625, 0.2148], ["In", 0.0, 0.25, 0.1719], ["In", 0.25, 0.0, 0.1719], ["In", 0.0, 0.75, 0.1719], ["In", 0.25, 0.5, 0.1719], ["In", 0.5, 0.25, 0.1719], ["In", 0.75, 0.0, 0.1719], ["In", 0.5, 0.75, 0.1719], ["In", 0.75, 0.5, 0.1719], ["As", 0.125, 0.125, 0.1289], ["As", 0.375, 0.375, 0.1289], ["As", 0.125, 0.625, 0.1289], ["As", 0.375, 0.875, 0.1289], ["As", 0.625, 0.125, 0.1289], ["As", 0.875, 0.375, 0.1289], ["As", 0.625, 0.625, 0.1289], ["As", 0.875, 0.875, 0.1289], ["In", 0.0013, 0.0027, 0.0861], ["In", 0.254, 0.2455, 0.0842], ["In", 0.0159, 0.4915, 0.0865], ["In", 0.2427, 0.7561, 0.0849], ["In", 0.4973, 0.0018, 0.0851], ["In", 0.7471, 0.2515, 0.0874], ["In", 0.4979, 0.5033, 0.0866], ["In", 0.751, 0.7485, 0.087], ["As", 0.1467, 0.3806, 0.0367], ["As", 0.375, 0.1208, 0.0365], ["As", 0.1311, 0.8941, 0.0388], ["As", 0.3657, 0.6192, 0.042], ["As", 0.6296, 0.3824, 0.041], ["As", 0.8717, 0.133, 0.0427], ["As", 0.6169, 0.8664, 0.0421], ["As", 0.9099, 0.647, 0.0483], ["In", 0.0001, 0.2671, 0.0018], ["In", 0.2667, 0.9894, 0.9861], ["In", 0.9836, 0.793, 0.9972], ["In", 0.2979, 0.4792, 0.9889], ["In", 0.4969, 0.2537, 0.997], ["In", 0.7722, 0.9713, 0.0086], ["In", 0.4708, 0.7573, 0.0001], ["In", 0.8023, 0.497, 0.0166], ["O", 0.1571, 0.3662, 0.7583], ["O", 0.6357, 0.9124, 0.8114], ["Y", 0.93, 0.8861, 0.8412], ["N", 0.0741, 0.2232, 0.6168], ["La", 0.5539, 0.877, 0.5194], ["La", 0.4707, 0.3298, 0.8044], ["La", 0.5496, 0.4178, 0.6857], ["La", 0.0324, 0.7503, 0.6367], ["O", 0.3256, 0.2201, 0.5259], ["O", 0.6126, 0.7914, 0.7322], ["O", 0.9134, 0.8594, 0.5967], ["Y", 0.2804, 0.4351, 0.7213], ["O", 0.6387, 0.5551, 0.7166], ["N", 0.7987, 0.4126, 0.6776], ["O", 0.2554, 0.0033, 0.8016], ["La", 0.7573, 0.6415, 0.672], ["O", 0.5356, 0.721, 0.8723], ["La", 0.4825, 0.6276, 0.7579], ["O", 0.0605, 0.3489, 0.5023], ["O", 0.9276, 0.5171, 0.7675], ["O", 0.0899, 0.8604, 0.7651], ["La", 0.7029, 0.4121, 0.8589], ["O", 0.1346, 0.623, 0.7968], ["O", 0.6558, 0.7788, 0.6435], ["La", 0.3222, 0.0328, 0.502], ["O", 0.7418, 0.514, 0.5413], ["O", 0.2202, 0.0358, 0.9309], ["O", 0.8801, 0.223, 0.7447], ["La", 0.7865, 0.2334, 0.943], ["N", 0.4761, 0.4407, 0.4934], ["O", 0.5979, 0.0179, 0.6526], ["O", 0.432, 0.5992, 0.5631], ["O", 0.6192, 0.2163, 0.8498], ["O", 0.3576, 0.2817, 0.709], ["La", 0.1319, 0.2039, 0.5329], ["O", 0.5891, 0.1849, 0.9514], ["Y", 0.1404, 0.6958, 0.9123], ["La", 0.012, 0.6877, 0.7453], ["Y", 0.0264, 0.9132, 0.5474], ["O", 0.4201, 0.004, 0.8614], ["N", 0.1395, 0.0902, 0.7131], ["O", 0.4979, 0.4215, 0.8654], ["N", 0.374, 0.4733, 0.7757], ["O", 0.8949, 0.6021, 0.6214], ["La", 0.2286, 0.2237, 0.6587], ["La", 0.4509, 0.9593, 0.7924], ["La", 0.7865, 0.0569, 0.5034], ["N", 0.8603, 0.3399, 0.8951], ["O", 0.5195, 0.6645, 0.9511], ["La", 0.041, 0.44, 0.6186], ["O", 0.403, 0.5555, 0.6981], ["La", 0.2453, 0.1829, 0.7685], ["Y", 0.2164, 0.4642, 0.81], ["La", 0.2227, 0.9028, 0.7182], ["O", 0.8506, 0.0381, 0.8107], ["Y", 0.5387, 0.6853, 0.6046], ["N", 0.6232, 0.3039, 0.742], ["La", 0.014, 0.0423, 0.6636], ["O", 0.6625, 0.0587, 0.7362], ["O", 0.3712, 0.782, 0.7779], ["O", 0.1599, 0.7031, 0.6958], ["La", 0.6814, 0.7189, 0.8336], ["La", 0.2813, 0.6285, 0.6552], ["La", 0.7099, 0.1774, 0.7878], ["O", 0.359, 0.1181, 0.6283], ["La", 0.8779, 0.3998, 0.5049], ["O", 0.8846, 0.0073, 0.7104], ["N", 0.8748, 0.3735, 0.6624], ["O", 0.6135, 0.5373, 0.6314], ["O", 0.3763, 0.8671, 0.9703], ["N", 0.5695, 0.0514, 0.4851], ["La", 0.2804, 0.9436, 0.6026], ["O", 0.6087, 0.2612, 0.6517], ["Y", 0.5864, 0.5825, 0.5206], ["La", 0.9954, 0.0515, 0.7624], ["La", 0.4075, 0.5816, 0.891], ["O", 0.6753, 0.0157, 0.5587], ["O", 0.2916, 0.7463, 0.88], ["O", 0.8626, 0.7716, 0.7963], ["O", 0.6503, 0.3958, 0.9251], ["O", 0.0544, 0.4087, 0.836], ["N", 0.6081, 0.6532, 0.465], ["La", 0.1308, 0.4159, 0.9023], ["Y", 0.5828, 0.5028, 0.9664], ["O", 0.0465, 0.0222, 0.8675], ["O", 0.9443, 0.085, 0.5445], ["O", 0.0778, 0.8176, 0.9486], ["N", 0.1564, 0.1117, 0.4684], ["Y", 0.8617, 0.4986, 0.9266], ["O", 0.2994, 0.2564, 0.8315], ["La", 0.7224, 0.7696, 0.9329], ["La", 0.3883, 0.4005, 0.55], ["La", 0.5626, 0.2511, 0.4992], ["O", 0.2188, 0.4885, 0.5391], ["La", 0.833, 0.6768, 0.5637], ["O", 0.4032, 0.9759, 0.7205], ["O", 0.142, 0.6042, 0.6112], ["O", 0.9682, 0.9175, 0.4839], ["La", 0.932, 0.1993, 0.8561], ["O", 0.784, 0.5887, 0.8753], ["O", 0.9907, 0.1796, 0.9526], ["Y", 0.9873, 0.3426, 0.778], ["O", 0.2405, 0.556, 0.9401], ["O", 0.4053, 0.9264, 0.5533], ["La", 0.1744, 0.4846, 0.4774], ["N", 0.6463, 0.7404, 0.5577], ["O", 0.4461, 0.1496, 0.7749], ["O", 0.2538, 0.5043, 0.8669], ["N", 0.4263, 0.386, 0.9617], ["N", 0.1966, 0.6904, 0.4849], ["La", 0.521, 0.8683, 0.682], ["O", 0.8278, 0.0938, 0.8985], ["O", 0.0531, 0.7605, 0.8574], ["O", 0.9825, 0.7358, 0.5302], ["N", 0.7565, 0.2353, 0.4907], ["O", 0.3963, 0.8845, 0.4645], ["O", 0.856, 0.3949, 0.4413], ["La", 0.7438, 0.4565, 0.7586], ["O", 0.1824, 0.0165, 0.5481], ["La", 0.2137, 0.7865, 0.8169], ["O", 0.6114, 0.9125, 0.9206], ["O", 0.0649, 0.1867, 0.8005], ["O", 0.6348, 0.548, 0.8017], ["O", 0.3986, 0.7778, 0.6357], ["La", 0.74, 0.9338, 0.6119], ["O", 0.7901, 0.8447, 0.875], ["La", 0.5005, 0.1471, 0.7117], ["O", 0.8917, 0.3623, 0.5767], ["O", 0.1994, 0.4243, 0.6626], ["La", 0.2411, 0.0822, 0.8608], ["La", 0.4314, 0.865, 0.9063], ["La", 0.5356, 0.144, 0.604], ["O", 0.8829, 0.3865, 0.9799], ["O", 0.1502, 0.818, 0.5829], ["O", 0.8363, 0.097, 0.6349], ["La", 0.0149, 0.0009, 0.9322], ["N", 0.8551, 0.8805, 0.9689], ["N", 0.0204, 0.5572, 0.9042], ["La", 0.6748, 0.0116, 0.8709], ["La", 0.753, 0.893, 0.7534], ["La", 0.7697, 0.1746, 0.6933], ["O", 0.1464, 0.912, 0.6557], ["Y", 0.0231, 0.7355, 0.4726], ["La", 0.7013, 0.3994, 0.5962], ["N", 0.5631, 0.3026, 0.5658], ["O", 0.904, 0.7384, 0.6942], ["Y", 0.9132, 0.1928, 0.5913], ["O", 0.818, 0.3261, 0.8111], ["La", 0.9676, 0.5884, 0.8395], ["La", 0.2372, 0.6729, 0.5512], ["O", 0.0004, 0.5569, 0.4694], ["O", 0.746, 0.5861, 0.9669], ["La", 0.4942, 0.2748, 0.906]]}, "structure_after_r2scan": {"lattice_angstrom": [[12.219, 0.0, 0.0], [0.0, 12.219, 0.0], [0.0, 0.0, 35.546]], "sites_fractional": [["In", 0.0563, 0.0134, 0.4383], ["In", 0.2492, 0.2367, 0.4361], ["In", 0.9596, 0.4957, 0.4087], ["In", 0.2878, 0.7549, 0.4382], ["In", 0.4945, 0.9896, 0.4291], ["In", 0.7673, 0.2474, 0.4226], ["In", 0.5048, 0.5141, 0.4373], ["In", 0.7259, 0.7432, 0.4446], ["As", 0.1238, 0.3709, 0.3868], ["As", 0.3697, 0.1201, 0.387], ["As", 0.1362, 0.8623, 0.3916], ["As", 0.3777, 0.6196, 0.3885], ["As", 0.6135, 0.3688, 0.3898], ["As", 0.8917, 0.1018, 0.3902], ["As", 0.6266, 0.8683, 0.389], ["As", 0.845, 0.6512, 0.3824], ["In", 0.9963, 0.2437, 0.3448], ["In", 0.2463, 0.9943, 0.3448], ["In", 0.0001, 0.7518, 0.3446], ["In", 0.2488, 0.4996, 0.3447], ["In", 0.4949, 0.2458, 0.3447], ["In", 0.7471, 0.9945, 0.3457], ["In", 0.5005, 0.7497, 0.3453], ["In", 0.7406, 0.4944, 0.3447], ["As", 0.125, 0.125, 0.3008], ["As", 0.375, 0.375, 0.3008], ["As", 0.125, 0.625, 0.3008], ["As", 0.375, 0.875, 0.3008], ["As", 0.625, 0.125, 0.3008], ["As", 0.875, 0.375, 0.3008], ["As", 0.625, 0.625, 0.3008], ["As", 0.875, 0.875, 0.3008], ["In", 0.0, 0.0, 0.2578], ["In", 0.25, 0.25, 0.2578], ["In", 0.0, 0.5, 0.2578], ["In", 0.25, 0.75, 0.2578], ["In", 0.5, 0.0, 0.2578], ["In", 0.75, 0.25, 0.2578], ["In", 0.5, 0.5, 0.2578], ["In", 0.75, 0.75, 0.2578], ["As", 0.125, 0.375, 0.2148], ["As", 0.375, 0.125, 0.2148], ["As", 0.125, 0.875, 0.2148], ["As", 0.375, 0.625, 0.2148], ["As", 0.625, 0.375, 0.2148], ["As", 0.875, 0.125, 0.2148], ["As", 0.625, 0.875, 0.2148], ["As", 0.875, 0.625, 0.2148], ["In", 0.0, 0.25, 0.1719], ["In", 0.25, 0.0, 0.1719], ["In", 0.0, 0.75, 0.1719], ["In", 0.25, 0.5, 0.1719], ["In", 0.5, 0.25, 0.1719], ["In", 0.75, 0.0, 0.1719], ["In", 0.5, 0.75, 0.1719], ["In", 0.75, 0.5, 0.1719], ["As", 0.125, 0.125, 0.1289], ["As", 0.375, 0.375, 0.1289], ["As", 0.125, 0.625, 0.1289], ["As", 0.375, 0.875, 0.1289], ["As", 0.625, 0.125, 0.1289], ["As", 0.875, 0.375, 0.1289], ["As", 0.625, 0.625, 0.1289], ["As", 0.875, 0.875, 0.1289], ["In", 0.0017, 0.0025, 0.0857], ["In", 0.2509, 0.2468, 0.0833], ["In", 0.0118, 0.4952, 0.0858], ["In", 0.242, 0.7561, 0.0844], ["In", 0.4941, 0.0041, 0.0842], ["In", 0.7447, 0.2545, 0.0872], ["In", 0.4955, 0.5058, 0.086], ["In", 0.7479, 0.7502, 0.0861], ["As", 0.1373, 0.3793, 0.0363], ["As", 0.3694, 0.1215, 0.0354], ["As", 0.1294, 0.8934, 0.0379], ["As", 0.3574, 0.6151, 0.0413], ["As", 0.6274, 0.3868, 0.0411], ["As", 0.8719, 0.1349, 0.044], ["As", 0.6095, 0.8646, 0.0413], ["As", 0.9042, 0.6474, 0.0465], ["In", 0.989, 0.2694, 0.9999], ["In", 0.2604, 0.9898, 0.9836], ["In", 0.9751, 0.7981, 0.9969], ["In", 0.2841, 0.4743, 0.9874], ["In", 0.4921, 0.2617, 0.9982], ["In", 0.7612, 0.9823, 0.0096], ["In", 0.457, 0.7578, 0.9994], ["In", 0.7972, 0.4996, 0.0127], ["O", 0.1342, 0.3525, 0.7525], ["O", 0.6137, 0.8963, 0.812], ["Y", 0.9079, 0.865, 0.846], ["N", 0.0693, 0.2373, 0.6066], ["La", 0.5537, 0.8844, 0.5171], ["La", 0.4546, 0.3165, 0.7982], ["La", 0.5321, 0.412, 0.6772], ["La", 0.023, 0.7387, 0.6298], ["O", 0.3161, 0.2138, 0.5318], ["O", 0.5911, 0.775, 0.735], ["O", 0.9028, 0.8444, 0.5901], ["Y", 0.2611, 0.4288, 0.7182], ["O", 0.6307, 0.5403, 0.7088], ["N", 0.8014, 0.3939, 0.6724], ["O", 0.2232, 0.9871, 0.7974], ["La", 0.755, 0.6222, 0.6631], ["O", 0.5043, 0.6912, 0.8688], ["La", 0.473, 0.6125, 0.7532], ["O", 0.0445, 0.3377, 0.4972], ["O", 0.9104, 0.4993, 0.7652], ["O", 0.0904, 0.8157, 0.7604], ["La", 0.6844, 0.3904, 0.8525], ["O", 0.1206, 0.5945, 0.7948], ["O", 0.6531, 0.7711, 0.6421], ["La", 0.3216, 0.0347, 0.5017], ["O", 0.7285, 0.5104, 0.534], ["O", 0.2052, 0.0303, 0.9298], ["O", 0.84, 0.2399, 0.7352], ["La", 0.7791, 0.2238, 0.9399], ["N", 0.4602, 0.4401, 0.4918], ["O", 0.5921, 0.0145, 0.6436], ["O", 0.3989, 0.5969, 0.5697], ["O", 0.6091, 0.1945, 0.8572], ["O", 0.3269, 0.2661, 0.7072], ["La", 0.124, 0.2023, 0.5317], ["O", 0.5853, 0.1893, 0.955], ["Y", 0.1166, 0.679, 0.9104], ["La", 0.015, 0.6523, 0.7378], ["Y", 0.0289, 0.908, 0.5449], ["O", 0.39, 0.974, 0.8561], ["N", 0.1161, 0.0562, 0.7189], ["O", 0.4782, 0.3991, 0.8623], ["N", 0.3551, 0.4557, 0.7731], ["O", 0.8786, 0.592, 0.6104], ["La", 0.2091, 0.2221, 0.6519], ["La", 0.4344, 0.9413, 0.7879], ["La", 0.7985, 0.0495, 0.4983], ["N", 0.8457, 0.3264, 0.8916], ["O", 0.5108, 0.67, 0.9513], ["La", 0.0245, 0.4325, 0.6061], ["O", 0.3917, 0.5405, 0.6949], ["La", 0.2259, 0.1684, 0.7614], ["Y", 0.1988, 0.4279, 0.8094], ["La", 0.2225, 0.8678, 0.7144], ["O", 0.8276, 0.0187, 0.8122], ["Y", 0.5264, 0.6841, 0.6031], ["N", 0.5936, 0.2878, 0.7365], ["La", 0.9881, 0.0079, 0.6742], ["O", 0.6347, 0.0314, 0.7305], ["O", 0.3519, 0.7662, 0.7718], ["O", 0.1611, 0.6675, 0.6927], ["La", 0.6588, 0.6951, 0.8344], ["La", 0.2786, 0.6086, 0.6468], ["La", 0.7035, 0.1566, 0.7754], ["O", 0.3468, 0.1151, 0.629], ["La", 0.8672, 0.3931, 0.4971], ["O", 0.8814, 0.9689, 0.7238], ["N", 0.8574, 0.3474, 0.6485], ["O", 0.6019, 0.5286, 0.6257], ["O", 0.3644, 0.8643, 0.9683], ["N", 0.5356, 0.0586, 0.4822], ["La", 0.2781, 0.9361, 0.6029], ["O", 0.5965, 0.2599, 0.6437], ["Y", 0.5697, 0.5829, 0.5167], ["La", 0.0104, 0.9989, 0.7719], ["La", 0.3783, 0.5533, 0.8906], ["O", 0.6819, 0.0045, 0.551], ["O", 0.2702, 0.7207, 0.8793], ["O", 0.8429, 0.7578, 0.8008], ["O", 0.6407, 0.4023, 0.9219], ["O", 0.0307, 0.385, 0.8326], ["N", 0.5891, 0.6488, 0.462], ["La", 0.0896, 0.3945, 0.9006], ["Y", 0.5709, 0.5054, 0.9642], ["O", 0.034, 0.0054, 0.8642], ["O", 0.9393, 0.0758, 0.5435], ["O", 0.0555, 0.8072, 0.9456], ["N", 0.1653, 0.1118, 0.4679], ["Y", 0.8306, 0.4908, 0.9207], ["O", 0.2744, 0.2454, 0.8238], ["La", 0.708, 0.781, 0.9386], ["La", 0.377, 0.394, 0.5473], ["La", 0.5597, 0.2512, 0.4909], ["O", 0.1973, 0.4679, 0.5381], ["La", 0.8224, 0.6754, 0.5533], ["O", 0.3882, 0.9622, 0.7164], ["O", 0.1266, 0.594, 0.6073], ["O", 0.9866, 0.9156, 0.483], ["La", 0.9119, 0.1833, 0.8512], ["O", 0.7668, 0.5638, 0.8666], ["O", 0.9889, 0.1843, 0.9501], ["Y", 0.9668, 0.3226, 0.7724], ["O", 0.2182, 0.5439, 0.9396], ["O", 0.4235, 0.9577, 0.5596], ["La", 0.1612, 0.4725, 0.4738], ["N", 0.6304, 0.7379, 0.5559], ["O", 0.4276, 0.1315, 0.7718], ["O", 0.2279, 0.476, 0.8663], ["N", 0.4181, 0.3886, 0.9613], ["N", 0.19, 0.6782, 0.4794], ["La", 0.5285, 0.8691, 0.6815], ["O", 0.8232, 0.0758, 0.8989], ["O", 0.0369, 0.7425, 0.8545], ["O", 0.9974, 0.723, 0.5291], ["N", 0.7549, 0.2241, 0.4831], ["O", 0.3838, 0.8792, 0.4629], ["O", 0.8538, 0.3881, 0.4325], ["La", 0.7309, 0.4345, 0.7488], ["O", 0.1806, 0.01, 0.5492], ["La", 0.2018, 0.7545, 0.8146], ["O", 0.5887, 0.9069, 0.9171], ["O", 0.0392, 0.17, 0.7963], ["O", 0.6199, 0.5251, 0.7956], ["O", 0.3945, 0.777, 0.6393], ["La", 0.7322, 0.9236, 0.6063], ["O", 0.7693, 0.8202, 0.8784], ["La", 0.4767, 0.1383, 0.7075], ["O", 0.8753, 0.3428, 0.5679], ["O", 0.2035, 0.414, 0.6559], ["La", 0.2255, 0.0686, 0.8554], ["La", 0.4139, 0.8404, 0.9028], ["La", 0.512, 0.1285, 0.593], ["O", 0.8704, 0.3835, 0.9769], ["O", 0.1525, 0.8099, 0.5818], ["O", 0.8387, 0.0753, 0.6351], ["La", 0.0057, 0.0006, 0.9305], ["N", 0.8478, 0.8915, 0.9709], ["N", 0.9941, 0.5434, 0.9009], ["La", 0.6609, 0.0028, 0.8674], ["La", 0.7383, 0.8735, 0.7575], ["La", 0.7417, 0.1894, 0.6792], ["O", 0.1296, 0.8939, 0.6557], ["Y", 0.0147, 0.7309, 0.4698], ["La", 0.6915, 0.3901, 0.5871], ["N", 0.5573, 0.2889, 0.5583], ["O", 0.907, 0.7107, 0.6869], ["Y", 0.9069, 0.1809, 0.5909], ["O", 0.7983, 0.2995, 0.8076], ["La", 0.9497, 0.5721, 0.8334], ["La", 0.2118, 0.6582, 0.5464], ["O", 0.9884, 0.5502, 0.466], ["O", 0.7353, 0.5883, 0.9649], ["La", 0.4871, 0.2634, 0.9061]]}, "definitions": "The barrier for holes is the channel's valence edge less the insulator's, and that for electrons is the insulator's conduction edge less the channel's. By our own rule, the glass's valence edge passes over one filled level for every 20 anions, which in oxides usually puts it 0.2 to 0.7 eV under the highest, and with nitrogen can put it further. Its conduction edge passes over up to as many empty levels that are spread over fewer than ten atoms.", "run_times": ["r²SCAN and HSE06 on the channel's crystal in our DFT code (8 atoms): 52 s on 16 vCPUs (AMD EPYC).", "melt, quench and vibrations of the glass with PET-MAD, 6 runs (92 atoms): 670 to 2,050 s each on 4 vCPUs (AMD EPYC, Intel Xeon).", "r²SCAN relaxation of the glass in our DFT code, 6 runs (92 atoms): 387 to 1,083 s each on 16 vCPUs (AMD EPYC, Intel Xeon).", "levels of the glass in our DFT code, once with HSE06 and twice with dielectric-dependent PBE0, 6 runs (92 atoms): 293 to 588 s each on 16 vCPUs (AMD EPYC, Intel Xeon).", "melt and quench of the insulator on the channel with PET-MAD, 10 runs (241 atoms): 546 to 1,557 s each on 16 vCPUs (AMD EPYC, Intel Xeon).", "r²SCAN relaxation of the stack in our DFT code, 10 runs (241 atoms): 562 to 1,606 s each on 16 vCPUs (AMD EPYC, Intel Xeon)."]}